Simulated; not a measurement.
{"property": "core-level binding energies and their shifts (XPS)", "surface": "bare TiN(100)", "species": "HNEtMe (ethylmethylamine), adsorbed whole. Its N is bonded to 1 Ti of the surface.", "structure_from": "r²SCAN+rVV10 in our DFT code relaxed it, after a search with a learned potential. It's the lowest structure found in which the adsorbate stays whole, and its reactions, which may lead lower, weren't searched for. In that functional it lies at -1.17 eV from the clean slab and the free adsorbate.", "series": ["Core levels after adsorption of the secondary amines on bare TiN(100), changing the alkyl groups", "Core levels after adsorption of HNEtMe on the metals, nitrides and oxides that meet in selective deposition, changing the surface"], "slab": "The slab was cut from the bulk crystal, with 4 atomic layers. The lowest 2 are held at the bulk's places. Here its cell has 52 Ti, 53 N, 3 C and 9 H in all, on 1.16 nm², which makes 0.86 of the added species per nm².", "definition": "A binding energy is the energy that takes one electron out of that atom's core shell, with the other electrons relaxed and the nuclei held, as in the main line of an X-ray photoelectron spectrum (XPS). It counts from the Fermi level. For a shift from a gas, the clean face's work function is added. A shift is this line less the other, so that a positive one is a higher binding energy. Its initial-state part is the change in the depth of the shell's Kohn–Sham level without a hole, and its final-state part is the rest, which is negative where the hole is better screened. Satellites, multiplets and vibrations are left out.", "method": "Plane-wave PAW DFT in VASP 6.6.1, in r²SCAN, RPBE and PBEsol, all on that one structure, with a cutoff of 450 eV, real-space projectors, Gaussian smearing of 0.15 eV, a Γ-centred 3×3 mesh, and the Coulomb kernel cut off across the vacuum. The PAW files are Ti_sv, N_GW, C and H. Each energy is the difference of two self-consistent total energies, with and without the hole (ΔSCF). The hole is spherical and has no spin, and the rest of the core is frozen. The runs have no spin. The electron goes to the Fermi level. Our own classical correction, for a charge and its mirror image with the calculated dipole, takes out the repulsion of the hole's periodic images. Charges are Bader's, from critic2, and count the hole's own. They're only a rough guide to a shift, since a hole makes its atom's basin swell, and the border between two atoms of one element moves easily. So a species' gain of Bader electrons overstates what the hole draws from the slab, most of all where its atom is bonded to the surface. A bond here is a distance within about 0.4 Å of the sum of two covalent radii.", "scale": "The calculation gives only differences, so each functional is made to match one measured line of each element, which no shift depends on: N 1s at 405.52 eV in NH3 gas (as given by Jana and Herbert, 2023); C 1s at 290.84 eV in CH4 gas (as given by Wang and Chong, 2025); Ti 2p3/2 at 453.8 eV from the Fermi level in titanium (as given by the X-Ray Data Booklet).", "known_errors": "Our lab check was on faces of metals, clean and with atoms or small molecules. r²SCAN missed 19 measured shifts of the substrate's own top atoms by 0.07 eV on average, or 20% of their mean size (RPBE by 0.06 eV and PBEsol by 0.06 eV), and by 0.1 at most, and had the right sign in 15 of the 15 of 0.2 eV or more. It missed 34 binding energies by 0.20 eV on average, or 0.05% (RPBE by 0.26 eV and PBEsol by 0.27 eV), and by 0.7 at most. In a change of those from one species or surface to another it missed by 0.29 eV, or 23% of the changes' mean size. That met our own marks. It had no case like this one, with such a species on this sort of substrate, so these values' errors may be larger. The scale of Ti is set in a metallic crystal, and carries over to other materials less well. On such scales r²SCAN's binding energies of gases were off from measurements by -0.1 to +0.1 eV for Sn, -1.2 to -0.3 eV for Ti, -1.1 to -0.3 eV for Cr, +0.3 to +0.4 eV for Fe and +0.2 to +0.9 eV for Co (at most 0.3%), and no other element was tested. A distance between such a line and another element's has that error too, and shifts between like compounds should be surer. On the molecules by which we chose the PAW files, r²SCAN's shifts differed on average from those of all-electron PySCF, whose whole core relaxes, by 0.04 eV for N (1%; 8 molecules; 0.02 eV in the final-state part alone), 0.05 eV for C (1%; 10 molecules; 0.03 eV in the final-state part alone) and 0.09 eV for Ti (3%; 3 molecules; 0.10 eV in the final-state part alone). In tests on Al, Cu or Ru, a line moved by 0.02 eV on average and 0.07 at most with the holes twice as far apart, at the same coverage (6 holes, in PBEsol); by 0.01 eV on average and 0.02 at most with a finer k-mesh (6 holes, in PBEsol); by 0.04 eV on average and 0.14 at most with a cutoff of 600 eV and exact projectors (6 holes, in r²SCAN). At the top of a tall species the holes' distance moved one by 0.11 eV. No thicker slab of a metal was tested. No shift of a surface species from a free molecule was checked against measurements, and such a one also has the error of the face's vacuum level. The lines are for this coverage, and include the field of the species in the other cells. In three PBEsol tests outside metals, a quarter of the coverage moved a line by 0.14 to 0.37 eV, or 14 to 27% of the species' change to the vacuum level. A line also depends on its structure: bonds 0.02 Å shorter moved one molecule's Hf 4f by 0.22 eV.", "substrate": {"about": "Its own lines are of a hole in a supercell of 128 atoms of the bulk crystal, at the slab's calculated lattice. The scales' crystals have lattices of their own, so even a pure metal's line can differ a little from the one that sets its scale.", "binding_energy_eV": {"Ti 2p3/2": {"r²SCAN": 454.73, "RPBE": 454.75, "PBEsol": 454.76}, "N 1s": {"r²SCAN": 397.22, "RPBE": 397.22, "PBEsol": 397.43}}, "clean_face's_work_function_eV": {"r²SCAN": 2.71, "RPBE": 2.63, "PBEsol": 2.91}, "work_function_with_the_species_in_r²SCAN_eV": 2.13}, "lines": [{"line": "N 1s", "atom": "N1", "which_is": "N in HNEtMe, bonded to H and 2 C, and to Ti of the surface", "atoms_like_it_with_itself": 1, "bond_lengths_ang": {"H": [1.02], "C": [1.47, 1.48], "surface Ti": [2.36]}, "height_over_the_clean_face's_outermost_heavy_atom_ang": 2.3, "doubt": "With a hole in every cell the work function is under 2 eV, so the species probably draws too many electrons. In one such test, putting the holes twice as far apart cut those by 30%, and the line by 0.11 eV.", "binding_energy_eV": {"r²SCAN": 401.01, "RPBE": 400.92, "PBEsol": 400.92}, "shifts": [{"from": "the substrate's own line", "eV": {"r²SCAN": 3.79, "RPBE": 3.7, "PBEsol": 3.49}, "initial-state_part_in_r²SCAN_eV": 1.93, "final-state_part_in_r²SCAN_eV": 1.86}, {"from": "free HNEtMe's N bonded to H and 2 C", "eV": {"r²SCAN": -0.93, "RPBE": -1.07, "PBEsol": -0.92}, "initial-state_part_in_r²SCAN_eV": 1.52, "final-state_part_in_r²SCAN_eV": -2.45}], "in_r²SCAN": {"bader_charge_without_and_with_the_hole_e": [-1.18, -1.26], "species'_gain_of_bader_electrons_with_the_hole": 0.54, "correction_for_the_hole's_images_already_included_eV": -0.01}}, {"line": "C 1s", "atom": "C2", "which_is": "C in HNEtMe, bonded to 3 H and N", "atoms_like_it_with_itself": 1, "bond_lengths_ang": {"H": [1.09, 1.09, 1.1], "N": [1.47]}, "height_over_the_clean_face's_outermost_heavy_atom_ang": 3.0, "doubt": "With a hole in every cell the work function is under 2 eV, so the species probably draws too many electrons. In one such test, putting the holes twice as far apart cut those by 30%, and the line by 0.11 eV.", "binding_energy_eV": {"r²SCAN": 287.15, "RPBE": 287.0, "PBEsol": 286.94}, "shifts": [{"from": "free HNEtMe's C bonded to 3 H and N", "eV": {"r²SCAN": -1.45, "RPBE": -1.64, "PBEsol": -1.47}, "initial-state_part_in_r²SCAN_eV": 0.81, "final-state_part_in_r²SCAN_eV": -2.26}], "in_r²SCAN": {"bader_charge_without_and_with_the_hole_e": [0.29, -0.87], "species'_gain_of_bader_electrons_with_the_hole": 0.6, "correction_for_the_hole's_images_already_included_eV": 0.0}}, {"line": "C 1s", "atom": "C3", "which_is": "C in HNEtMe, bonded to 2 H, N and C", "atoms_like_it_with_itself": 1, "bond_lengths_ang": {"H": [1.09, 1.1], "N": [1.48], "C": [1.52]}, "height_over_the_clean_face's_outermost_heavy_atom_ang": 3.0, "doubt": "With a hole in every cell the work function is under 2 eV, so the species probably draws too many electrons. In one such test, putting the holes twice as far apart cut those by 30%, and the line by 0.11 eV.", "binding_energy_eV": {"r²SCAN": 287.33, "RPBE": 287.18, "PBEsol": 287.15}, "shifts": [{"from": "free HNEtMe's C bonded to 2 H, N and C", "eV": {"r²SCAN": -1.28, "RPBE": -1.46, "PBEsol": -1.31}, "initial-state_part_in_r²SCAN_eV": 0.87, "final-state_part_in_r²SCAN_eV": -2.15}], "in_r²SCAN": {"bader_charge_without_and_with_the_hole_e": [0.34, -0.79], "species'_gain_of_bader_electrons_with_the_hole": 0.59, "correction_for_the_hole's_images_already_included_eV": -0.01}}, {"line": "C 1s", "atom": "C4", "which_is": "C in HNEtMe, bonded to 3 H and C", "atoms_like_it_with_itself": 1, "bond_lengths_ang": {"H": [1.09, 1.09, 1.1], "C": [1.52]}, "height_over_the_clean_face's_outermost_heavy_atom_ang": 3.1, "doubt": "With a hole in every cell the work function is under 2 eV, so the species probably draws too many electrons. In one such test, putting the holes twice as far apart cut those by 30%, and the line by 0.11 eV.", "binding_energy_eV": {"r²SCAN": 286.44, "RPBE": 286.29, "PBEsol": 286.24}, "shifts": [{"from": "free HNEtMe's C bonded to 3 H and C", "eV": {"r²SCAN": -1.44, "RPBE": -1.64, "PBEsol": -1.48}, "initial-state_part_in_r²SCAN_eV": 0.81, "final-state_part_in_r²SCAN_eV": -2.25}], "in_r²SCAN": {"bader_charge_without_and_with_the_hole_e": [-0.02, -1.16], "species'_gain_of_bader_electrons_with_the_hole": 0.59, "correction_for_the_hole's_images_already_included_eV": -0.01}}, {"line": "Ti 2p3/2", "atom": "Ti5", "which_is": "surface Ti bonded to 5 N, and to N of the species", "atoms_like_it_with_itself": 1, "bond_lengths_ang": {"N": [2.09, 2.11, 2.12, 2.13, 2.14], "species N": [2.36]}, "height_over_the_clean_face's_outermost_heavy_atom_ang": -0.1, "binding_energy_eV": {"r²SCAN": 454.89, "RPBE": 454.88, "PBEsol": 454.88}, "shifts": [{"from": "the substrate's own line", "eV": {"r²SCAN": 0.17, "RPBE": 0.13, "PBEsol": 0.13}, "initial-state_part_in_r²SCAN_eV": 0.26, "final-state_part_in_r²SCAN_eV": -0.09}], "in_r²SCAN": {"bader_charge_without_and_with_the_hole_e": [1.86, 1.48], "correction_for_the_hole's_images_already_included_eV": 0.0}}], "agreement_of_the_functionals": {"shifts_whose_sign_they_agree_on": 6, "shifts_whose_sign_they_disagree_on": 0, "their_mean_span": "0.17 eV, or 12% of the shifts' mean size"}, "clean_face's_top_atoms'_binding_energies_in_r²SCAN_eV": ["N bonded to 5 Ti, 0.0 Å deep: 396.83", "Ti bonded to 5 N, 0.2 Å deep: 454.80", "N bonded to 6 Ti, 2.2 Å deep: 397.44", "Ti bonded to 6 N, 2.2 Å deep: 454.55"], "structure": {"about": "In Å, with z along the outward normal. The atoms with lines are numbered, and the rest of the species and the slab's nearest atoms follow.", "cell_ang": [[10.77, 0.0, 0.0], [0.0, 10.77, 0.0], [0.0, 0.0, 21.0]], "atoms": ["N1 0.00 0.00 0.00", "C2 1.21 -0.50 0.67", "C3 -1.23 -0.40 0.72", "C4 -1.37 -1.91 0.83", "Ti5 -0.01 -0.12 -2.35", "H -2.41 -2.18 1.04", "H -0.75 -2.32 1.62", "H -1.06 -2.40 -0.10", "H -2.07 0.01 0.16", "H -1.24 0.05 1.72", "H 0.03 1.02 0.00", "H 1.30 -1.57 0.49", "H 2.08 0.00 0.24", "H 1.18 -0.32 1.75", "N -0.01 -0.10 -4.44", "N 0.41 -2.19 -2.31", "N -2.09 -0.52 -2.32", "N 2.07 0.31 -2.31", "N -0.43 1.98 -2.29", "Ti -1.67 -2.59 -2.46", "Ti 0.40 -2.16 -4.45", "Ti -2.06 -0.52 -4.45", "Ti 2.05 0.31 -4.45", "Ti -0.42 1.95 -4.45", "Ti 2.49 -1.76 -2.46", "Ti 1.65 2.39 -2.46", "Ti -2.50 1.56 -2.46", "N -1.25 -4.66 -2.30", "Ti 4.14 0.73 -2.46", "Ti -4.16 -0.93 -2.46", "N -3.74 -3.00 -2.30", "Ti 0.82 -4.25 -2.46"]}, "run_times": ["the ground state of a slab in VASP, in PBEsol and then RPBE and then r²SCAN (117 atoms): 3,007 s on 16 vCPUs (AMD EPYC).", "a core hole of a slab in VASP, in PBEsol and then RPBE and then r²SCAN, 5 runs (117 atoms): 2,438 to 5,409 s each on 16 vCPUs (AMD EPYC, Intel Xeon)."]}